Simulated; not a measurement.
{"formula": "Mg2InPN4", "space_group": "Pmn2_1", "property": "Pockels effect", "method": {"name": "r²SCAN perturbation theory for χ⁽²⁾, the Raman tensors, the Born charges and the vibrations at Γ, in a clamped cell at 0 K and at low optical frequency", "program": "The DFT code, with our own scripts for combining those by Veithen, Gonze and Ghosez's formula", "known_error": "In our tests on ten bulk crystals with gaps over 1.5 eV in r²SCAN, a main entry was typically 16% from the measured one and 0.6 to 1.3 times it, but three or four times off against films of AlN and GaN, and other entries were rougher."}, "notes": ["r is in Voigt's notation, with x, y and z along a, b and c. Symmetry gives the entries that aren't listed, and all change sign in the inverted crystal.", "Each largest value is over all polarisations of the light and directions of the field. The field's sense, which isn't given, is the one that makes r positive, and its parts' signs follow that.", "A field E changes the refractive index n by −n³rE/2.", "The remaining notes are on the crystal's structure and ground state.", "The gap in r²SCAN is typically 20 to 30% too narrow, by our tests."], "structure": {"cell": {"a": 6.433, "b": 5.662, "c": 5.23}, "sites": [["Mg", "4b", 0.2472, 0.169, 0], ["In", "2a", 0, 0.3522, 0.4981], ["P", "2a", 0, 0.676, 0.9925], ["N", "2a", 0, 0.3938, 0.0828], ["N", "2a", 0, 0.6898, 0.6775], ["N", "4b", 0.2078, 0.8188, 0.1046]], "relaxed_in": "r²SCAN", "starting_structure": "a calculated one from the Alexandria database"}, "values": {"largest_r_pm_per_V": 0.72, "largest_n3r_pm_per_V": 7.37, "largest_n3r_over_the_permittivity_along_the_field_pm_per_V": 0.74, "of_the_largest_r": {"light_polarised": "along c", "field": "along c", "electrons_part_pm_per_V": -0.51, "ions_part_pm_per_V": 1.22, "clamped_permittivity_along_the_field": 9.89, "vibrations_that_give_most": [{"frequency_cm-1": 610, "part_pm_per_V": 0.43, "kinetic_energy": "67% on N and 30% on P"}, {"frequency_cm-1": 358, "part_pm_per_V": 0.37, "kinetic_energy": "73% on Mg, 13% on N and 12% on P"}, {"frequency_cm-1": 402, "part_pm_per_V": -0.23, "kinetic_energy": "57% on Mg, 26% on N and 13% on P"}]}, "r_pm_per_V": {"r33": -0.72, "r23": 0.54, "r42": 0.27, "r51": -0.21, "r13": 0.12}, "electrons_parts_pm_per_V": {"r33": 0.51, "r23": -0.16, "r42": -0.15, "r51": -0.55, "r13": -0.51}, "ions_parts_pm_per_V": {"r33": -1.22, "r23": 0.7, "r42": 0.42, "r51": 0.34, "r13": 0.64}, "refractive_indices_for_light_polarised": {"along a": 2.251, "along b": 2.069, "along c": 2.175}}, "ground_state": {"method": "r²SCAN", "program": "dft", "energy_above_hull_meV_per_atom": 8, "magnetic_order": "none"}, "notes_on_the_results": {"notes": ["The electrons' response keeps r²SCAN's own gap, which is about 2.4 eV on its k-mesh, though a mesh can miss the band edges. The cell is clamped, as above its acoustic resonances, so the part that a piezoelectric strain adds is left out.", "The product n³r is largest for about the same light and field as r.", "The ratio of n³r to the clamped permittivity along the field is largest for about the same light and field as r."]}, "run_times": {"this_property": ["r²SCAN DFPT Raman tensors and χ⁽²⁾ with their ground state (16 atoms, 80 k-points, 210-point k-mesh for the density and further k-points of its own for the field's response): 7 s on one H100 GPU.", "r²SCAN DFPT Γ-point phonons, permittivity and Born charges with their ground state (16 atoms, 96 k-points, further k-points of its own for the field's response): 52 s on 16 vCPUs (AMD EPYC).", "Together these used 14 vCPU-minutes and 7 s of an H100."]}}